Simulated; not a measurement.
{"title": "Dissociative adsorption, on bare TiN(100): SiH₂(NHtBu)₂ dissociates at its bond to NHtBu", "sort": "dissociative adsorption", "process": "Steps of this sort occur in chemical vapour and atomic layer deposition. These molecules and this surface are one of many combinations that were calculated for comparison, and need not be a working process.", "equation": "SiH₂(NHtBu)₂ → SiH₂(NHtBu)* + NHtBu*", "notation": "A star marks what is bound to the surface. NHtBu is tert-butylamido.", "surface": "bare TiN(100)", "molecules": ["SiH₂(NHtBu)₂, bis(tert-butylamino)silane (BTBAS)"], "series": [{"series": "on several surfaces: SiH₂(NHtBu)₂ dissociates at its bond to NHtBu", "what_changes": "the surface", "here": "bare TiN(100)"}, {"series": "on bare TiN(100): SiH₂L₂ dissociates at its bond to L", "what_changes": "the ligand L", "here": "NHtBu"}], "method": {"slab": "The slab was cut from the bulk crystal, with 4 atomic layers. The lowest 2 are held at the bulk's places. The cell has r²SCAN+rVV10's own lattice constants. For this record DFT relaxed all but the 52 held atoms of the slab's 104 (Ti₅₂N₅₂), in a periodic cell of 10.77 by 10.77 Å at 90° (1.16 nm²) that is 25 Å high.", "dft": "Plane-wave PAW DFT in our DFT code, with a cutoff of 510 eV (around which the plane waves fade out), a 3×3 mesh of k-points centred on Γ, Gaussian smearing of 0.2 eV and a dipole correction. Each gas is one molecule in a box, at the same cutoff. Structures were converged on r²SCAN+rVV10's own forces, to 0.03 eV/Å unless a doubt says otherwise, by our optimiser, in which a learned potential only chooses the next point. Each energy is then a single point with a search for lower electronic states, magnetic ones included. The values in rev-vdW-DF2 and RPBE are such single points on r²SCAN+rVV10's structures, and not those methods' own minima or saddles. RPBE has no dispersion term, so can put a state that dispersion binds, as it does a large adsorbed molecule, far too high.", "search": "Paths were searched with the potential PET-MAD (PET-MAD-S 1.6, learned from r²SCAN without spin), with D3(BJ) added. From 8 choices of reacting atoms it relaxed 224 poses with the bonds half made, tried to climb from 35 of them to saddles, and drove the bonds from 20 other starts, and found 13 paths, repeats included. The choices were of these sorts: with the molecule's Si brought to an N atom bonded to five Ti, and its N to a Ti atom bonded to five N; over one Ti atom; with the molecule's Si brought to a Ti atom bonded to five N, and its N to a Ti atom bonded to five N; with only the ligand brought to a Ti atom bonded to five N. A second learned potential made 184 further searches for saddles and relaxed 200 poses of the adsorbed gas. The path that is given began as the second potential's proposal. 4 of the lowest paths were then tried in DFT. The record gives one that runs downhill from the gas if there is one, and otherwise the lowest, preferring those without side reactions. Each saddle has a negative curvature in DFT, and was followed down on both sides. A lower path, or another reaction altogether, may exist. Any barrier between the gas and the path's start wasn't searched for in DFT.", "zero_point_terms": "They are harmonic, from the vibrations of 14 atoms at and around the reacting bonds, with all the others held. Each is for r²SCAN+rVV10's own states, and needn't suit a method whose value is between others. None is given for a value whose free molecule isn't wholly among those atoms. ", "warnings": "The optimiser's points go through the program's interface for dynamics, which can warn of a trajectory's energy whenever the search jumps to an unrelated structure. A real change of electronic state at a given structure shows against its single point, and is then listed as a doubt."}, "known_errors": ["This sort of step missed our check against measurements. Against 10 barriers from the gas to the dissociation of H₂, CH₄ and NH₃ on elemental metals, derived from experiments, r²SCAN+rVV10 was off by 0.34 eV on average (55% of their mean size), and too low in 9. Of 24 differences over 0.3 eV between those cases, r²SCAN+rVV10 had the right sign in 24, and was off by 0.26 eV (35%) on average. Most of the references are for a rigid face, where ours relaxes. That of H₂ on Ru is on the way in from the gas, where ours is a later saddle. No precursor was checked.", "In 97 random steps of this kind, searched with one potential, a second search with twice the tries found a path more than 0.1 eV lower, or one with no barrier, in 16, where barriers averaged 0.9 eV. Three slower ones hadn't ended, and neither search can find a mechanism that wasn't among its routes.", "On our structures, mostly of non-metals, VASP's single points repeated 133 of r²SCAN+rVV10's barriers to 0.008 eV on average (1% of their mean size), and 159 reaction energies to 0.012 eV (1%). A finer k-mesh moved such values by under 0.01 eV on average (under 1%), and by 0.17 eV at most.", "Reactions weren't tested so.", "Energies are electronic ones, extrapolated to no smearing, with no zero-point, thermal or entropy terms and no spin–orbit coupling. They hold for this slab and coverage, and the slab's size wasn't varied for this case."], "doubts": ["Some of these results are doubtful; see the notes after them."], "reacting_bonds": {"site_and_mechanism": "with only the ligand brought to a Ti atom bonded to five N", "bonds_to_break": ["Si105–N127"], "pairs_that_the_search_drew_together": ["N127–Ti90"]}, "outcome": "One saddle was found on the path.", "values": [{"quantity": "barrier", "definition": "The energy of the saddle less that of the adsorbed complex. The path itself starts 0.49 eV above the latter, and no barrier between those two was calculated.", "eV": {"r²SCAN+rVV10": 1.29, "rev-vdW-DF2": 1.23, "RPBE": 1.16}, "agreement": "The slab's 2 methods with dispersion span 0.06 eV, or 5% of r²SCAN+rVV10's value.", "zero_point_term_to_add_eV": {"r²SCAN+rVV10": -0.07}}, {"quantity": "saddle's energy from the gas", "definition": "The energy of the saddle less that of the reactants apart. It's negative where the saddle lies below the gas's level.", "eV": {"r²SCAN+rVV10": -1.25, "rev-vdW-DF2": -0.92, "RPBE": 1.28}, "agreement": "The slab's 2 methods with dispersion agree on the sign, and span 0.33 eV, or 26% of r²SCAN+rVV10's value. RPBE, without dispersion, has the opposite sign to r²SCAN+rVV10."}, {"quantity": "reverse barrier", "definition": "The energy of the saddle less that of the path's end.", "eV": {"r²SCAN+rVV10": 0.08, "rev-vdW-DF2": 0.09, "RPBE": 0.13}, "agreement": "The slab's 2 methods with dispersion span 0.01 eV.", "zero_point_term_to_add_eV": {"r²SCAN+rVV10": -0.02}}, {"quantity": "largest rise", "definition": "Each method's own largest rise from one state to a later one, between the reactants and the products, among the states that it calculated. In r²SCAN+rVV10 it's from the adsorbed complex to the saddle.", "eV": {"r²SCAN+rVV10": 1.29, "rev-vdW-DF2": 1.23, "RPBE": 1.28}, "agreement": "The slab's 2 methods with dispersion span 0.06 eV, or 5% of r²SCAN+rVV10's value.", "zero_point_term_to_add_eV": {"r²SCAN+rVV10": -0.07}}, {"quantity": "adsorption energy", "definition": "The energy of the adsorbed complex less that of the reactants apart. It's negative where the gas binds, before it reacts. Only places near the reacting sites were searched.", "eV": {"r²SCAN+rVV10": -2.53, "rev-vdW-DF2": -2.15, "RPBE": 0.13}, "agreement": "The slab's 2 methods with dispersion agree on the sign, and span 0.38 eV, or 15% of r²SCAN+rVV10's value. RPBE, without dispersion, has the opposite sign to r²SCAN+rVV10."}, {"quantity": "reaction energy", "definition": "The energy of the path's end less that of the reactants apart. It's negative where the step releases energy. The product is the minimum in which this path ends, and may not be the lowest.", "eV": {"r²SCAN+rVV10": -1.33, "rev-vdW-DF2": -1.01, "RPBE": 1.16}, "agreement": "The slab's 2 methods with dispersion agree on the sign, and span 0.32 eV, or 24% of r²SCAN+rVV10's value. RPBE, without dispersion, has the opposite sign to r²SCAN+rVV10."}, {"quantity": "reaction energy to the lowest product found", "definition": "The same equation's energy, to the lowest product of a separate search over sites and conformers, which a learned potential proposed and DFT relaxed. No path to that product was calculated. This case's series take this value. Its route or site, before it relaxed: with the molecule's Si brought to an N atom bonded to five Ti, and its N to a Ti atom bonded to five N. In it Ti90 is bonded to N98, N77, N99, N103, N100 and Si105; N100 is bonded to Si105, Ti87, Ti88, Ti90, Ti91 and Ti65; Si105 is bonded to H107, H106, N100, N112 and Ti90; N127 is bonded to H137, C124 and Ti81.", "eV": {"r²SCAN+rVV10": -1.48, "rev-vdW-DF2": -1.11, "RPBE": 1.08}, "agreement": "The slab's 2 methods with dispersion agree on the sign, and span 0.37 eV, or 25% of r²SCAN+rVV10's value. RPBE, without dispersion, has the opposite sign to r²SCAN+rVV10."}], "notes": ["No rate is given, since the barrier or the vibrations that were calculated don't support one.", "rev-vdW-DF2's values are less sure, since the program warned of the saddle, the path's end and the adsorbed complex (density in vacuum).", "RPBE's values are less sure, since the program warned of the saddle, the path's end and the adsorbed complex (density in vacuum)."], "states": {"about": "All of these are r²SCAN+rVV10's, unless a key names another method. An atom's number is its place in the cell, and a bonded neighbour is any atom within about 1.3 times the sum of the covalent radii, which at a saddle can be a mere contact. Energies count from the surface before the step, with any arriving gas far away. An imaginary wavenumber is from DFT's curvature along a direction that the optimiser's model gave, so its size is a lower limit. Stiff vibrations are the harmonic ones above 1300 cm⁻¹, of the atoms around the reacting bonds alone. Where a molecule has no bound empty level, its LUMO is a state of its box. A d band's centre is taken from 10 eV below the Fermi level to 5 eV above. The dipole is the whole cell's, and is positive where its positive end is on top.", "in_order": [{"state": "the surface before the step", "is": "a minimum", "bonded_neighbours_Å": {"Ti90": "N77 2.00, N99 2.12, N100 2.12, N98 2.12, N103 2.12"}, "bader_charges_e": {"Ti90": 1.84}, "work_function_eV": 2.79, "d_band_centres_from_the_fermi_level_eV": {"Ti90": 0.6}, "dipole_e_Å": -0.14}, {"state": "the arriving gas", "is": "a molecule of SiC₈H₂₂N₂", "lengths_Å": {"Si105–N127": 1.72}, "stiff_vibrations_per_cm": [1349, 1386, 2180, 2208, 3549, 3567], "bonded_neighbours_Å": {"Si105": "H106 1.48, H107 1.49, N112 1.71, N127 1.72", "N127": "H137 1.01, C124 1.47, Si105 1.72"}, "bader_charges_e": {"Si105": 3.03, "N127": -1.55}, "homo_lumo_gap_eV": {"r²SCAN+rVV10": 5.15}}, {"state": "the adsorbed complex", "is": "a minimum off the path, the lowest that was found with the gas whole, which may lie at another site", "energy_eV": -2.53, "lengths_Å": {"Si105–N127": 1.8, "Si105–N95": 1.74, "H107–Ti86": 1.95}, "stiff_vibrations_per_cm": [1356, 1403, 1412, 1734, 3446, 3454], "bonded_neighbours_Å": {"Ti86": "H107 1.95, N93 2.03, N73 2.06, N94 2.13, N99 2.14, N95 2.22", "N95": "Si105 1.74, Ti61 2.13, Ti83 2.20, Ti86 2.22, Ti87 2.24, Ti82 2.24", "Si105": "H106 1.58, H107 1.66, N95 1.74, N112 1.80, N127 1.80", "H107": "Si105 1.66, Ti86 1.95", "N127": "H137 1.02, C124 1.49, Si105 1.80, Ti82 2.39"}, "bader_charges_e": {"Ti86": 1.84, "N95": -2.07, "Si105": 3.06, "H107": -0.7, "N127": -1.49, "sum over the atoms from the gas": 0.11}, "work_function_eV": 2.23, "dipole_e_Å": 0.19, "other_bonds_since_the_reactants": "Ti82–N127, Ti83–H106, Ti86–H107, Ti87–N112 and N95–Si105 formed"}, {"state": "the path's start", "is": "a minimum", "energy_eV": -2.05, "lengths_Å": {"Si105–N127": 1.93, "N127–Ti90": 2.21}, "other_bonds_since_the_reactants": "Ti82–H106, Ti91–N112 and N103–Si105 formed"}, {"state": "the saddle", "is": "a saddle", "energy_eV": -1.25, "lengths_Å": {"Si105–N127": 3.53, "N127–Ti90": 2.16}, "imaginary_wavenumber_per_cm": 93, "stiff_vibrations_per_cm": [1336, 1343, 1948, 2175, 3436, 3448], "bonded_neighbours_Å": {"Ti90": "N99 2.01, N100 2.15, N98 2.15, N77 2.15, N127 2.16, N103 2.29", "Si105": "H107 1.49, H106 1.53, N103 1.71, N112 1.76, Ti82 2.71", "N127": "H137 1.02, C124 1.47, Ti90 2.16, Ti85 2.62"}, "bader_charges_e": {"Ti90": 1.91, "Si105": 2.97, "N127": -1.22, "sum over the atoms from the gas": 0.09}, "work_function_eV": 2.32, "dipole_e_Å": 0.14, "other_bonds_since_the_reactants": "Ti82–Si105, Ti82–H106, Ti85–N127, Ti91–N112 and N103–Si105 formed"}, {"state": "the path's end", "is": "a minimum", "energy_eV": -1.33, "lengths_Å": {"Si105–N127": 3.95, "N127–Ti90": 2.44}, "stiff_vibrations_per_cm": [1340, 1348, 1963, 2154, 3415, 3427], "bonded_neighbours_Å": {"Ti90": "N99 1.98, N77 2.10, N98 2.13, N100 2.16, N103 2.30, N127 2.44", "Si105": "H107 1.49, H106 1.53, N103 1.71, N112 1.76, Ti82 2.73", "N127": "H137 1.02, C124 1.47, Ti85 2.21, Ti90 2.44"}, "bader_charges_e": {"Ti90": 1.85, "Si105": 2.97, "N127": -1.21, "sum over the atoms from the gas": 0.09}, "work_function_eV": 2.33, "dipole_e_Å": 0.14, "other_bonds_since_the_reactants": "Ti82–Si105, Ti85–N127, Ti91–N112 and N103–Si105 formed"}]}, "structures": {"about": "Positions in Å of the reacting groups and the atoms that hold them, with the vacuum along +z. The slab is periodic in its plane, so two bonded atoms may be printed a cell apart. The minima and saddles are r²SCAN+rVV10's.", "the path's start": "N77 5.81 3.32 10.25; Ti82 10.03 4.17 12.32; Ti85 4.14 0.80 12.23; Ti90 5.68 3.32 12.34; Ti91 7.45 5.92 12.32; N98 6.21 1.21 12.36; N99 3.71 2.89 12.39; N100 5.37 5.40 12.38; N103 7.87 3.70 12.53; Si105 7.95 3.86 14.29; H106 9.56 4.29 14.18; H107 8.48 2.76 15.18; C108 9.08 7.52 15.14; C109 8.17 6.44 15.74; C110 7.03 7.16 16.47; C111 9.01 5.63 16.73; N112 7.54 5.56 14.70; H113 9.53 8.12 15.93; H114 9.89 7.06 14.56; H115 8.49 8.20 14.51; H116 7.43 7.87 17.20; H117 6.43 7.72 15.75; H118 6.38 6.46 16.99; H119 9.43 6.29 17.49; H120 9.83 5.13 16.21; H121 8.41 4.87 17.23; H122 6.54 5.60 14.84; C123 5.96 3.38 16.97; C124 5.21 3.28 15.64; C125 4.24 4.46 15.50; C126 4.37 1.99 15.67; N127 6.15 3.19 14.49; H128 6.68 2.57 17.07; H129 6.51 4.32 17.04; H130 5.27 3.33 17.81; H131 4.74 5.41 15.31; H132 3.54 4.27 14.69; H133 3.66 4.57 16.42; H134 5.02 1.11 15.79; H135 3.81 1.89 14.74; H136 3.66 2.01 16.50; H137 6.35 2.19 14.42", "the saddle": "N77 5.80 3.31 10.28; Ti82 10.07 4.16 12.25; Ti85 4.17 0.86 12.34; Ti90 5.62 3.24 12.42; Ti91 7.42 5.92 12.32; N98 6.27 1.20 12.28; N99 3.65 2.93 12.25; N100 5.36 5.37 12.41; N103 7.87 3.68 12.60; Si105 8.24 3.94 14.24; H106 9.74 4.25 14.36; H107 8.03 2.79 15.16; C108 8.90 7.32 15.39; C109 7.80 6.34 15.81; C110 6.54 7.12 16.18; C111 8.29 5.53 17.01; N112 7.44 5.44 14.67; H113 9.22 7.90 16.26; H114 9.75 6.80 14.97; H115 8.50 8.02 14.65; H116 6.75 7.84 16.98; H117 6.17 7.68 15.31; H118 5.75 6.45 16.52; H119 8.51 6.19 17.85; H120 9.20 4.99 16.77; H121 7.53 4.81 17.34; H122 6.43 5.28 14.68; C123 5.26 2.87 16.69; C124 4.33 2.66 15.49; C125 3.54 3.96 15.27; C126 3.34 1.54 15.83; N127 5.12 2.29 14.30; H128 5.85 1.97 16.88; H129 5.96 3.69 16.48; H130 4.71 3.11 17.60; H131 4.21 4.76 14.92; H132 2.74 3.83 14.55; H133 3.08 4.29 16.21; H134 3.88 0.61 16.01; H135 2.65 1.37 14.99; H136 2.74 1.77 16.72; H137 5.85 1.66 14.61", "the path's end": "N77 5.80 3.31 10.28; Ti82 10.06 4.15 12.26; Ti85 4.16 0.83 12.40; Ti90 5.61 3.22 12.38; Ti91 7.42 5.93 12.31; N98 6.28 1.20 12.26; N99 3.65 2.94 12.24; N100 5.35 5.37 12.42; N103 7.86 3.68 12.59; Si105 8.20 3.94 14.24; H106 9.69 4.23 14.42; H107 7.93 2.78 15.14; C108 8.88 7.20 15.51; C109 7.67 6.33 15.81; C110 6.45 7.21 16.03; C111 7.94 5.48 17.06; N112 7.37 5.44 14.64; H113 9.17 7.76 16.40; H114 9.74 6.61 15.17; H115 8.63 7.93 14.73; H116 6.62 7.91 16.85; H117 6.23 7.78 15.12; H118 5.57 6.61 16.28; H119 8.10 6.12 17.93; H120 8.83 4.87 16.93; H121 7.09 4.82 17.26; H122 6.37 5.27 14.61; C123 4.80 3.09 16.37; C124 4.08 2.07 15.48; C125 2.67 2.60 15.20; C126 3.95 0.74 16.23; N127 4.85 1.85 14.25; H128 5.82 2.75 16.59; H129 4.86 4.05 15.86; H130 4.28 3.24 17.33; H131 2.70 3.56 14.68; H132 2.11 1.87 14.60; H133 2.13 2.74 16.13; H134 4.94 0.35 16.49; H135 3.45 0.00 15.59; H136 3.37 0.85 17.16; H137 5.71 1.37 14.53"}, "notes_on_the_results": {"doubts": ["The path's start lies 0.49 eV above the adsorbed complex. No path up to it was converged, so a higher saddle may lie there. Or a much easier way may start from that complex.", "The program warned of the electronic state or energy of the lowest product (density in vacuum).", "The program warned of the lowest product in rev-vdW-DF2 (density in vacuum).", "The program warned of the lowest product in RPBE (density in vacuum).", "At the saddle none of the step's own bonds is clearly forming or breaking: each is either well beyond a bond's length or little changed by the unstable mode, in which N127 moves most. So it's either a very loose saddle or that of another motion on the way, such as a group's turning. Values that rest on it are this path's, and a better path may lie lower.", "The program warned of the electronic state or energy of the path's start (density in vacuum).", "The program warned of the electronic state or energy of the saddle (density in vacuum).", "The program warned of the electronic state or energy of the path's end (density in vacuum).", "The program warned of the electronic state or energy of the adsorbed complex (density in vacuum)."]}, "run_times": ["search for the step's paths with the learned potential PET-MAD and D3(BJ) (137 atoms): 4,332 s on 16 vCPUs (AMD EPYC).", "first guesses at the step's saddles with the learned potential PET-MAD and D3(BJ) (137 atoms): 500 s on 16 vCPUs (AMD EPYC).", "searches for saddles and their ends with a learned potential, and not DFT, 3 runs (137 atoms): 22 to 396 s each on one shared H100.", "turning groups about their bonds, with no energies: 3 s on 4 vCPUs (AMD EPYC).", "relaxations with a learned potential, and not DFT, 2 runs (137 atoms): 24 to 78 s each on one shared H100.", "checks of the proposed structures with the learned potential PET-MAD and D3(BJ), 2 runs (137 atoms): 31 to 233 s each on 8 vCPUs (AMD EPYC, Intel Xeon).", "r²SCAN+rVV10 relaxation in our DFT code, with the learned potential PET-MAD choosing the steps, 9 runs (104 to 137 atoms): 171 to 796 s each on 16 vCPUs (AMD EPYC, Intel Xeon).", "r²SCAN+rVV10 single point in our DFT code, with a search for lower electronic states, 12 runs (104 to 137 atoms): 587 to 2,108 s each on 16 vCPUs (AMD EPYC, Intel Xeon).", "r²SCAN+rVV10 relaxation of a molecule in our DFT code, with the learned potential PET-MAD choosing the steps (33 atoms): 34 s on 16 vCPUs (AMD EPYC).", "r²SCAN+rVV10 single point of a molecule in our DFT code, with a search for lower electronic states (33 atoms): 30 s on 16 vCPUs (AMD EPYC).", "r²SCAN+rVV10 search for saddles and their ends in our DFT code, with the learned potential PET-MAD choosing the steps (137 atoms): 6,707 s on 16 vCPUs (Intel Xeon).", "search for the lowest product with the learned potential PET-MAD and D3(BJ) (137 atoms): 896 s on 16 vCPUs (AMD EPYC).", "rev-vdW-DF2 single point in our DFT code, with a search for lower electronic states, 2 runs (104 to 137 atoms): 501 to 604 s each on 16 vCPUs (AMD EPYC, Intel Xeon).", "RPBE single point in our DFT code, with a search for lower electronic states, 2 runs (104 to 137 atoms): 472 to 527 s each on 16 vCPUs (AMD EPYC, Intel Xeon).", "rev-vdW-DF2 single point of a molecule in our DFT code, with a search for lower electronic states (33 atoms): 22 s on 16 vCPUs (AMD EPYC).", "RPBE single point of a molecule in our DFT code, with a search for lower electronic states (33 atoms): 13 s on 16 vCPUs (AMD EPYC).", "rev-vdW-DF2 single points on 3 structures in our DFT code, with a search for lower electronic states (137 atoms): 1,614 s on 16 vCPUs (Intel Xeon 6975P-C).", "RPBE single points on 3 structures in our DFT code, with a search for lower electronic states (137 atoms): 1,237 s on 16 vCPUs (Intel Xeon).", "r²SCAN+rVV10 force constants by finite differences in our DFT code, 5 runs (33 to 137 atoms): 512 to 7,679 s each on 16 vCPUs (AMD EPYC, Intel Xeon)."]}